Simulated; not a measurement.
{"formula": "Ba3In2PuO9", "space_group": "P-3m1", "property": "magnetic ground state among collinear orders", "method": {"name": "r²SCAN", "program": "dft", "known_error": "On compounds of Ce, Yb and the actinides in our tests, it told rightly whether a magnet has a net moment or is an antiferromagnet in 29 of 41, and gave moments to 30 of 43 that have no magnetic order."}, "notes": ["The moments are spins alone, and a site's is that within a sphere whose radius is about 0.4 of its atom's shortest bond.", "A label such as O2 counts that element's sites, in the structure's order.", "The values with spin–orbit coupling rest on a further run, with no atom moved and the spins started along c. All the others leave it out. A small change in an actinide's spin doesn't show that the coupling matters little.", "A partly filled 5f shell has several states in r²SCAN, and a calculation can end in one that is up to 0.1 eV per atom above the lowest, with another gap and another ranking of the magnetic orders.", "The moments on plutonium are the spins alone, without the orbital moment, which opposes the spin and is usually as large or larger. The real moments on plutonium, and their order, may be quite different, or they may vanish.", "r²SCAN puts the filled 5f levels of plutonium too high and the empty ones too low, so the real gap may be much wider than r²SCAN's, as it was by 1.5 to 2 eV in our tests of three dioxides.", "With spin–orbit coupling a gap in r²SCAN is usually too narrow, so it needn't be nearer the real one than the gap without.", "The nearest spins form triangles, whose three spins can't all be opposed. So a non-collinear order, which this search leaves out, may be lower."], "caution": "Some of these results are doubtful; see the notes after them.", "values": {"magnetic_order": "antiferromagnetic", "kind_of_order_is_decided_in_this_method": true, "net_moment_μB_per_formula_unit": 0.0, "site_moments_μB": {"Pu": [2.05, -2.05], "O2": [0.06, -0.06]}, "with_spin_orbit": {"sizes_of_spin_moments_μB": {"Pu": 1.86}}, "without_it_on_the_same_k_points": {"sizes_of_spin_moments_μB": {"Pu": 2.05}}, "list_of_orders": [{"order": "the ground state's order (spins opposed in 2/3 of the Pu–Pu pairs at 5.99 Å and none at 7.39 Å)", "energy_meV_per_magnetic_atom": -3.9}, {"order": "spins opposed in 2/3 of the Pu–Pu pairs at 5.99 Å and all at 7.39 Å", "energy_meV_per_magnetic_atom": -3.8}, {"order": "spins opposed in none of the Pu–Pu pairs at 5.99 Å and all at 7.39 Å", "energy_meV_per_magnetic_atom": -0.7}, {"order": "parallel spins", "energy_meV_per_magnetic_atom": 0}]}, "structure": {"cell": {"a": 5.99, "c": 7.39}, "sites": [["Ba", "1a", 0, 0, 0], ["Ba", "2d", "1/3", "2/3", 0.3063], ["In", "2d", "1/3", "2/3", 0.8391], ["Pu", "1b", 0, 0, 0.5], ["O", "3e", 0.5, 0, 0], ["O", "6i", 0.1619, 0.8381, 0.6616]], "relaxed_in": "r²SCAN", "starting_structure": "a calculated one from the Alexandria database"}, "ground_state": {"method": "r²SCAN", "program": "dft", "energy_above_hull_meV_per_atom": 0}, "notes_on_the_results": {"notes": ["By their coarse meshes of k-points, the list's energies can be several meV off.", "Spins are opposed in 2/3 of the Pu–Pu pairs at 5.99 Å and in none at 7.39 Å. The spins form alternating (100) layers, 5.2 Å apart.", "This is the lowest state found from five collinear starts. The list's distances and energies, per Pu, are from rougher runs with fewer k-points, on the structure relaxed from parallel spins. With the full k-points, and relaxed only where that promised a gain, this state lies 3.8 meV per Pu below parallel spins. Relaxing this order promised next to no gain, so its structure is the one to which the parallel start relaxed. The list leaves out the state without moments, which lies at +345."]}}